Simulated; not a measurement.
{"formula": "LuBiO3", "space_group": "R3c", "property": "dielectric response", "method": {"name": "r²SCAN perturbation theory, at 0 K", "program": "dft", "known_error": "In our tests of r²SCAN on salts of Pb or Bi, without spin–orbit coupling, the static permittivity was typically 17% from the measured one and up to 68% (12 crystals), and no electronic permittivity under 10 was compared with a measurement."}, "notes": ["r²SCAN can greatly overstate the polar distortion of a salt of Pb or Bi, and the frequencies and the static permittivity may then be well off.", "The indices and the reflectance, at normal incidence, hold well below the gap and above the vibrations, and the polarisability is by Clausius and Mossotti's relation. A single permittivity is a mean over directions, and the single index and the reflectance follow from the mean electronic permittivity. The principal indices are listed lowest first, and the birefringence is their spread.", "Tensors have x along a and y in the plane of a and b, and a Born tensor is that of the atom at its site's listed position, with a row for each direction of the field.", "The listed frequencies are harmonic, at Γ and transverse, with each degenerate set given once. Stability away from Γ wasn't calculated.", "The static permittivity is for a cell that keeps its shape, so it leaves out any part from a piezoelectric strain.", "The remaining notes are on the crystal's structure and ground state.", "With spin–orbit coupling a gap in r²SCAN is usually too narrow, so it needn't be nearer the real one than the gap without."], "caution": "Some of these results are doubtful; see the notes after them.", "structure": {"cell": {"a": 5.955, "c": 14.895}, "sites": [["Lu", "6a", 0, 0, 0], ["Bi", "6a", 0, 0, 0.2121], ["O", "18b", 0.0369, 0.4258, 0.2755]], "relaxed_in": "r²SCAN", "starting_structure": "a calculated one from the Materials Project"}, "values": {"static_permittivity": 27.1, "electronic_permittivity": 5.0, "ionic_permittivity": 22.1, "refractive_index": 2.24, "principal_refractive_indices": [2.212, 2.247, 2.247], "birefringence": 0.034, "reflectance_below_the_gap": 0.146, "electronic_polarisability_Å3_per_formula_unit": 10.4, "static_permittivity_tensor": [[29.4, 0, 0], [0, 29.4, 0], [0, 0, 22.4]], "electronic_permittivity_tensor": [[5.05, 0, 0], [0, 5.05, 0], [0, 0, 4.89]], "born_charges_e": [{"site": "Lu", "mean": 3.67, "tensor": [[3.81, -0.04, 0], [0.04, 3.81, 0], [0, 0, 3.39]]}, {"site": "Bi", "mean": 4.33, "tensor": [[4.37, 0.49, 0], [-0.49, 4.37, 0], [0, 0, 4.25]]}, {"site": "O", "mean": -2.67, "tensor": [[-2.66, -0.36, 0.34], [-0.64, -2.79, -0.76], [0.45, -0.69, -2.55]]}], "infrared_active_frequencies_cm-1": [72, 119, 132, 163, 200, 238, 262, 313, 322, 371, 451, 481, 506], "permittivity_that_each_adds": [4.51, 1.81, 1.18, 0.47, 2.76, 8.41, 0.0, 1.88, 0.01, 0.34, 0.61, 0.07, 0.03], "other_optical_frequencies_cm-1": [101, 189, 239, 481, 633], "highest_polar_longitudinal_frequency_cm-1": 572}, "ground_state": {"method": "r²SCAN", "program": "dft", "energy_above_hull_meV_per_atom": 42, "magnetic_order": "none"}, "notes_on_the_results": {"notes": ["The k-mesh may be coarse for the vibrations. It wasn't refined further, since a small error in their forces would change the static permittivity by under 4%.", "Of the 22.1 that the ions add to the mean permittivity, 8.41 comes from the vibration at 238 cm⁻¹ (kinetic energy 83% O and 17% Lu), 4.51 from that at 72 cm⁻¹ (79% Bi and 17% Lu) and 2.76 from that at 200 cm⁻¹ (85% O and 12% Lu). The polar vibrations' mean frequency, weighted by what each adds and taken over inverse squares, is 129 cm⁻¹.", "The lowest optical vibration's kinetic energy is 79% Bi and 17% Lu, and the highest one's 100% O.", "The remaining notes are on the crystal's structure and ground state.", "Another structure of this formula, one built by analogy in space group C2/c, lies 11 meV per atom below the crystal.", "Without spin–orbit coupling, a wide gap in r²SCAN of an oxide of Bi is typically within about 10% of the measured edge of absorption."]}, "run_times": {"this_property": ["r²SCAN DFPT Γ-point phonons, permittivity and Born charges with their ground state (10 atoms, 4×4×4 k-mesh, further k-points of its own for the field's response): 98 s on 4 vCPUs (Intel Xeon 6975P-C)."]}}